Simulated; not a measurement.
{"formula": "TiCoIrGa", "space_group": "F-43m", "property": "orbital make-up of the electronic states", "method": {"name": "r²SCAN, with Löwdin's projections of the states", "program": "our DFT code", "known_error": "In our tests on 61 crystals, our DFT code and VASP agreed within 0.05 eV on a centre and 1 point on a share nine times in ten, but another choice of orbitals often changes a share by 10 to 60% of itself, and typically moves a centre by 0.1 eV, or by 0.3 for an early metal's d and 0.7 for a metal's p."}, "notes": ["Our DFT code projects the states on free atoms' orbitals, made orthogonal by Löwdin's method, and our own script averages over energy, so counts and shares are approximate.", "A shell's centre is the mean energy of the middle 80% of its filled states, over all its element's atoms, and its marks are the means around their 10% and 90% points. Its count includes its share of the bonds, so a formally empty shell has one too.", "Energies are from the Fermi level, and states are counted down to −12 eV, or −17 for Ti 3d, Ga 4s and Ga 4p. A shell may have gaps between its marks, so its centre is a mean and needn't be a level. Weight in a distant band can pull a mark far out, and the centre too.", "Densities of states are of both spins, and are converged to about 5%, except beside narrow peaks and in dips. Those at the Fermi level are averaged over about 0.1 eV, so beside a steep edge they take in its tail.", "The rest of the states lies in shells that aren't named, such as most elements' outer s, or in no orbital, as between the atoms. Most metals' empty p shells aren't projected on, so their neighbours' counts and shares take in part of that weight.", "These states are calculated without spin–orbit coupling, which would split Ir 5d.", "The remaining notes are on the crystal's structure and ground state.", "r²SCAN can give a metal moments that are too large, or that the real one lacks, and can choose the wrong order."], "structure": {"cell": {"a": 6.004}, "sites": [["Ti", "4a", 0, 0, 0], ["Co", "4c", 0.25, 0.25, 0.25], ["Ir", "4d", 0.75, 0.75, 0.75], ["Ga", "4b", 0.5, 0.5, 0.5]], "relaxed_in": "r²SCAN", "starting_structure": "a calculated one from the Alexandria database"}, "values": {"filled_shells": {"Ti 3d": {"electrons_per_atom": 2.9, "centre_eV": -2.76, "lower_mark_eV": -5.6, "upper_mark_eV": -0.8}, "Co 3d": {"electrons_per_atom": 7.8, "centre_eV": -2.3, "lower_mark_eV": -4.2, "upper_mark_eV": -1.1}, "Ir 5d": {"electrons_per_atom": 8.0, "centre_eV": -3.52, "lower_mark_eV": -5.4, "upper_mark_eV": -1.7}, "Ga 4s": {"electrons_per_atom": 1.2, "centre_eV": -7.95, "lower_mark_eV": -9.6, "upper_mark_eV": -3.0}, "Ga 4p": {"electrons_per_atom": 2.6, "centre_eV": -4.09, "lower_mark_eV": -6.5, "upper_mark_eV": -1.1}}, "states_at_the_fermi_level_per_eV_per_atom": 0.3, "mean_states_per_eV_per_atom_in_ranges_from_the_fermi_level": {"−1.5 to 0 eV": 0.65, "−0.3 to 0 eV": 0.26, "0 to 0.3 eV": 0.35, "0 to 1.5 eV": 0.59}, "shares_at_the_fermi_level_percent": {"Ti 3d": 34, "Co 3d": 23, "Ir 5d": 18, "Ga 4p": 15, "Ga 4s": 2, "the rest": 8}, "states_at_the_fermi_level_per_eV_per_atom_of_its_element": {"Ti 3d": 0.41, "Co 3d": 0.29, "Ir 5d": 0.22, "Ga 4s": 0.019, "Ga 4p": 0.18}}, "ground_state": {"method": "r²SCAN", "program": "our DFT code", "energy_above_hull_meV_per_atom": 0, "magnetic_order": "antiferromagnetic"}, "notes_on_the_results": {"notes": ["Within 1.5 eV of the Fermi level the density of states, per eV and atom and averaged over about 0.1 eV, is highest (1.83) at +1.35 eV. Within 1.5 eV of the Fermi level it is lowest (0.017) at +0.85 eV.", "The remaining notes are on the crystal's structure and ground state.", "The crystal's relaxation began in space group I-4m2 with 4 atoms in the primitive cell, and ended within 0.03 Å of the higher symmetry of space group F-43m."]}, "run_times": {"this_property": ["Our DFT code, r²SCAN single point with density of states (8 atoms, 486 k-points, 2,816-point k-mesh for the density of states, spin-polarised): 87 s on 16 vCPUs (AMD EPYC)."]}}